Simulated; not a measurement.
{"property": "capture of carriers at a defect's level", "host": "bixbyite In₂O₃", "formula": "In2O3", "space_group": "Ia-3", "defect": "Mg on a site of In next to N on a site of O", "symbol": "Mg_In–N_O", "level": "(0/-1)", "lies_on": "site 1 of In's 2 kinds (6 O at a mean 2.18 Å in the crystal)", "method": "Every value is calculated by DFT, and not measured, in our plane-wave PAW DFT code. Each is under its method's name: the screened hybrid HSE06; DD-r²SCAN, which is r²SCAN with a share of 1/ε∞ = 0.232 of unscreened exact exchange; the middle-range hybrid HISS; or plain r²SCAN, whose gap is too narrow. The cell has 160 sites, on r²SCAN's lattice, with one mean-value k-point and smooth cutoffs centred on 510 eV (HSE06 and HISS) and 540 eV (DD-r²SCAN and r²SCAN). Each charge's start came from a search of many sites, shapes and spins in r²SCAN and HSE06, on an earlier build. HSE06 relaxed those starts. To find two states that a downhill path joins, one charge's structure is then given the other charge and relaxed. Each method relaxed both states at those spins, and followed each along the line through the minima, with closed shells kept unpolarised. Lower electronic states were searched for at both minima's structures, and not at the other points. The points take a looser SCF tolerance than the default, which moved a test's energy by under 0.2 meV. Where the carrier leaves its orbital on the defect, the difference of the two curves is extended as a straight line. Levels have Kumagai and Oba's correction (Phys. Rev. B 89, 195205), and count from that method's own band edges. The ions beyond the cell are added, as a second vibration that a point charge displaces, to the relaxation energies, Huang–Rhys factors, light, barriers and cross-sections. Cross-sections follow Alkauskas, Yan and Van de Walle (Phys. Rev. B 90, 075202), on each method's anharmonic curves. All take HSE06's electron–phonon coupling with the bands within 26 meV of the edge, uncorrected for the cell's charge, and a point charge's Sommerfeld factor at HSE06's harmonic mean mass. That analysis is by our own code. There is no spin–orbit coupling, dispersion term, vibrational entropy or narrowing of the gap by vibrations.", "lab_check": {"result": "This kind missed most of the marks that were set before it was compared with measurements. Only its levels passed. The figures are HSE06's, mostly for Si, Ge and GaN, and no gate oxide or silicon nitride was checked.", "levels": "Passed in HSE06 and DD-r²SCAN, and missed in the other two. 55 of 57 were found, and missed by 0.13 eV on average (10% of the gap), and by up to 0.67. DD-r²SCAN's missed by 0.13, HISS's by 0.18 and r²SCAN's by 0.28. Differences within a host missed by 0.14 eV, which is 90% of their mean size, though those over 0.2 eV had the right sign in 93% of pairs. The only three in oxides (Ga₂O₃ and ZnO) were all about 0.4 eV too shallow (34 to 71% of their depth). HSE06's gaps of GaN and AlN are 8% too narrow, and the other hybrids' 5 to 16% too wide. Oxides' gaps may be further off.", "relaxation_energies": "Missed. 20 were too large by 0.17 eV on average (53% of the measured mean), as an offset and not a factor, and the other hybrids' were larger still. In GaN about 0.07 eV of that comes from how the measured ones are defined. Changes within a host were good to 28%, and those over 0.1 eV had the right sign in 96% of pairs. Ten phonon energies were 37% too low, largely as they leave out the ions beyond the cell.", "light": "Missed. All 16 energies were too low, by 0.45 eV on average (17%; DD-r²SCAN's missed by 12% and HISS's by 11%) and by up to 1.3 in ZnO, though changes over 0.2 eV within a host all had the right sign. Ten widths in GaN were within 11% on average, but their order was unreliable.", "cross_sections": "Missed badly. 30 of 44 got a value. The 16 that release under three times their relaxation energy were off by a median factor of 10, and by up to 10⁵. The other 14 were off by a median factor of about 6,000, and by up to 10¹⁰ or more, nearly all too low, as were all 7 at attractive centres.", "barriers": "Missed. The cross-sections' own had a value for only 11, which missed by 0.02 eV on average, or as much as their size. Of the 16 classical barriers on the curves, 8 were under 0.1 eV, and the rest were 0.12 to 2.3 eV. So a high barrier or a small cross-section here doesn't show that the real capture is slow."}, "known_error": "A random sample, of 69 levels of 25 defects, was repeated in HSE06 in a cell about twice as large, at one k-point. In gaps over 2 eV the levels moved by 0.3% of the gap on average, the relaxation energies by 1.5% of their mean and the barriers by 5% of theirs. In narrower gaps those were 1.3%, 7% and 27%, the last mostly in a few cases. Cross-sections typically moved under twofold, but at worst by over 10⁵ (in Ge). By the later, fuller set of those repeats, about one in nine distances between the minima, and one in seven Huang–Rhys factors, moved by 10% or more. Searching 26 crossings in all coordinates changed their barriers by about 20% of their mean, and lowered 5 by over 0.1 eV. In a small cell, VASP's HSE06 repeated 172 sums of the two relaxation energies to 0.3% of their mean in the wider gaps, and to 0.5% in the narrower. In one more it ended in another electronic state, and was 55% higher. A barrier that rests on an extended curve is rough. Searching 61 defects again, with three times the random moves, found a lower state at 7 of their 183 stable charges (4%).", "definitions": "Q is the mass-weighted distance along the straight line from the higher charge's minimum (x = 0) to the lower's (x = 1). A charge's relaxation energy is its energy at the other's structure above its own minimum. Its phonon energy is from the cell's curvature along Q about that minimum, and its Huang–Rhys factor counts the phonons in its relaxation. A barrier on the curves is the least classical energy at which the two states meet, with the carrier at its band's edge. Tunnelling or a crossing off the line can make a real activation energy far lower, and a repulsive centre's field adds to it. Marcus's is (released − λ)²/4λ, for the mean relaxation energy λ, where the two are within twofold. A capture is inverted if it releases more than the final charge's relaxation energy. Light's energies are vertical ones, between the level and that band's edge. They're given where they lie in the gap and both charges keep the carrier on the defect, and don't show that it glows. A width is at half height, for a Gaussian. It takes one vibration along the line for all those in the cell, and so is narrower than they would give wherever soft and stiff ones both take part. A cross-section is for direct capture by many phonons alone, into one final structure, and is the coefficient over √(3kT/m), with the density-of-states mass. It leaves out capture through excited or hydrogen-like states, other vibrations, Auger capture and light, so a real one can be far larger. The carrier is taken to be in its band, though many oxides trap holes by themselves. A host's atom between the sites, with an empty site beside it, has sometimes just swung aside by about 1 Å, with its bonds whole. A small v is a vacancy.", "notes_with_values_in_HSE06_unless_they_name_another_method": ["In this host HSE06 traps a hole with no defect, about 0.12 eV from its band's edge. So a defect binds one only by as much as its level is deeper than that.", "Some of these results are doubtful; see the notes after them."], "band_gap_eV": {"HSE06": 2.6, "DD-r²SCAN": 3.52, "HISS": 3.55, "r²SCAN": 1.67}, "level_above_valence_band_eV": {"HSE06": 1.66, "DD-r²SCAN": 1.87, "HISS": 2.02, "r²SCAN": 0.78}, "distance_between_the_minima_u½Å": {"HSE06": 6.49, "DD-r²SCAN": 6.38, "HISS": 6.66, "r²SCAN": 6.14}, "longest_move_of_an_atom_Å": {"HSE06": 0.8, "DD-r²SCAN": 0.8, "HISS": 0.85, "r²SCAN": 0.74}, "part_of_each_relaxation_energy_from_ions_beyond_the_cell_eV": 0.22, "states": [{"charge": 0, "net_spin_μB": 0, "structure_in_HSE06": "One Mg lies on a 6-fold site of In, with 5 O at 2.11 to 2.22 Å and 1 N at 2.30 Å. One N lies 0.80 Å from a 4-fold site of O, with 1 O at 1.58 Å, 2 In at 2.08 to 2.25 Å and 1 Mg at 2.30 Å. Those two atoms are 2.30 Å apart. Of the host's other atoms, these have drawn apart: In–O from 2.23 to 3.03 Å.", "relaxation_energy_eV": {"HSE06": 1.73, "DD-r²SCAN": 1.79, "HISS": 2.03, "r²SCAN": 1.06}, "phonon_energy_meV": {"HSE06": 56, "DD-r²SCAN": 55, "HISS": 61, "r²SCAN": 48}, "Huang_Rhys_factor": {"HSE06": 30.0, "DD-r²SCAN": 32.0, "HISS": 33.0, "r²SCAN": 21.0}}, {"charge": -1, "net_spin_μB": 1, "structure_in_HSE06": "One Mg lies on a 6-fold site of In, with 5 O at 2.08 to 2.17 Å and 1 N at 2.45 Å. One N lies on a 4-fold site of O, with 3 In at 2.11 to 2.22 Å and 1 Mg at 2.45 Å. Those two atoms are 2.45 Å apart.", "relaxation_is_a_rough_one_from_an_extended_curve_in": "HSE06, DD-r²SCAN, HISS and r²SCAN", "relaxation_energy_eV": {"HSE06": 3.9, "DD-r²SCAN": 4.19, "HISS": 4.68, "r²SCAN": 3.38}, "phonon_energy_meV": {"HSE06": 39, "DD-r²SCAN": 40, "HISS": 41, "r²SCAN": 36}, "Huang_Rhys_factor": {"HSE06": 98.0, "DD-r²SCAN": 100.0, "HISS": 110.0, "r²SCAN": 91.0}}], "electron_capture": {"reaction": "Mg_In–N_O(0) + e⁻ → Mg_In–N_O(-1)", "centre": "neutral", "energy_released_eV": {"HSE06": 0.94, "DD-r²SCAN": 1.65, "HISS": 1.53, "r²SCAN": 0.89}, "absorbed_light_that_frees_the_carrier_eV": {"DD-r²SCAN": 3.45}, "no_cross_section": "No usable electron–phonon coupling was obtained."}, "hole_capture": {"reaction": "Mg_In–N_O(-1) + h⁺ → Mg_In–N_O(0)", "centre": "attractive", "energy_released_eV": {"HSE06": 1.66, "DD-r²SCAN": 1.87, "HISS": 2.02, "r²SCAN": 0.78}, "barrier_on_the_curves_eV": {"HSE06": 0.0, "DD-r²SCAN": 0.01, "HISS": 0.0, "r²SCAN": 0.08}, "emitted_light_eV": {"DD-r²SCAN": 0.07}, "no_cross_section": "No usable electron–phonon coupling was obtained."}, "agreement_between_methods": {"the_level_lies": {"in the gap's upper half": "HSE06, DD-r²SCAN and HISS", "in the gap's lower half": "r²SCAN"}, "the_lower_barrier_on_the_curves_is": {"the hole's": "HSE06, DD-r²SCAN, HISS and r²SCAN"}, "the_electron's_capture_is": {"not inverted": "HSE06, DD-r²SCAN, HISS and r²SCAN"}, "the_hole's_capture_is": {"not inverted": "HSE06, HISS and r²SCAN", "inverted": "DD-r²SCAN"}, "range_of_λ_among_the_hybrids_as_percent_of_its_mean": 18}, "atoms_in_HSE06": {"orbital_that_takes_the_carrier": "By Löwdin's projections at x = 0.43 and one k-point, which can make like atoms differ, it has 57% on N1 (mostly p) and 21% on O1 (mostly p), and 2% on the half of the atoms that is furthest from the defect.", "bonds_and_near_distances_that_change_most_Å_from_0_to_-1": ["O1–N1 1.581 → 2.985", "In3–N1 3.131 → 2.225", "In4–O1 3.033 → 2.186", "Mg1–N1 2.301 → 2.446", "In1–O1 2.295 → 2.168", "In1–O7 2.150 → 2.275"], "columns": "atom | place at x = 0, in Å from the defect's middle | move to x = 1, in Å | moments at x = 0 and 1, in μB | Bader charges likewise", "nearest_atoms": ["Mg1 | 0.57 -0.28 0.96 | 0.02 0.10 0.18 | 0.00 0.03 | 1.75 1.76", "N1 | -0.57 0.28 -0.96 | -0.31 0.59 0.45 | 0.00 0.75 | -0.99 -1.21", "O1 | -0.46 -0.74 -2.16 | -0.36 -0.45 -0.51 | 0.00 0.00 | -0.98 -1.32", "In1 | -2.55 -0.13 -1.44 | 0.17 -0.07 -0.09 | 0.00 0.02 | 1.89 1.90", "O2 | 1.61 -1.64 -0.29 | -0.15 0.07 0.00 | 0.00 0.01 | -1.36 -1.37", "O3 | 1.87 -1.15 2.44 | 0.01 0.00 0.02 | 0.00 0.00 | -1.37 -1.38", "O4 | 1.95 1.13 0.07 | -0.03 0.02 0.03 | 0.00 0.02 | -1.36 -1.37", "O5 | -0.88 -1.53 1.97 | 0.01 0.02 0.02 | 0.00 0.00 | -1.36 -1.37", "O6 | -0.47 1.21 2.23 | 0.06 0.01 0.16 | 0.00 0.00 | -1.35 -1.37", "In2 | 0.52 2.23 -1.20 | 0.01 0.12 0.04 | 0.00 0.02 | 1.91 1.92", "In3 | -2.07 2.06 1.14 | 0.10 -0.07 -0.06 | 0.00 0.03 | 1.92 1.93", "O7 | -3.59 1.32 -0.24 | -0.02 -0.05 -0.06 | 0.00 0.05 | -1.31 -1.31", "O8 | -0.91 3.41 0.04 | -0.01 0.17 0.05 | 0.00 0.04 | -1.31 -1.31", "In4 | -2.07 -2.42 -4.10 | 0.06 0.03 0.05 | 0.00 0.00 | 1.93 1.97"]}, "curves_in_HSE06": {"columns": "x | Q in u½Å | the cell's energy in eV above its own minimum, of Mg_In–N_O(0) | of Mg_In–N_O(-1). Brackets mark a point that the curve leaves out, as one charge's electrons are changing their state there or before it, and a dash one that wasn't obtained.", "points": ["-0.30 | -1.98 | 2.669 | (4.286)", "-0.25 | -1.59 | 1.458 | (3.141)", "-0.18 | -1.15 | 0.623 | (2.307)", "-0.14 | -0.89 | 0.335 | (2.020)", "0.00 | 0.00 | 0.000 | (1.690)", "0.14 | 0.93 | 0.183 | (1.878)", "0.29 | 1.85 | 0.533 | 1.942", "0.43 | 2.78 | 0.886 | 1.267", "0.57 | 3.71 | 1.173 | 0.762", "0.71 | 4.63 | 1.356 | 0.388", "0.86 | 5.56 | 1.416 | 0.119", "1.00 | 6.49 | 1.503 | 0.000", "1.16 | 7.55 | 1.865 | 0.241", "1.25 | 8.12 | 2.279 | 0.634", "1.35 | 8.78 | (3.094) | 1.447", "1.45 | 9.40 | – | 2.659"]}, "host_crystal": {"primitive_cell_Å": ["5.0785 5.0785 5.0785", "5.0785 -5.0785 -5.0785", "-5.0785 5.0785 -5.0785"], "supercell_matrix": [[-1, 1, 0], [-1, -1, -2], [-1, -2, -1]], "nearest_image_Å": 14.4, "means_over_directions_in_r²SCAN": {"optical_permittivity": 4.31, "static_permittivity": 10.5, "mean_longitudinal_optical_phonon_meV": 70}, "masses_of_one_band_and_valley_in_HSE06": {"electron": {"density_of_states": 0.22, "harmonic_mean": 0.22}, "hole": {"density_of_states": 5.0, "harmonic_mean": 4.4}}}, "notes_on_the_results": {"notes_with_values_in_HSE06_unless_they_name_another_method": ["This Mg_In–N_O(0) lies 0.60 eV above the lowest that was found at that charge, which lies on site 2 of In's 2 kinds (6 O at a mean 2.19 Å in the crystal). The level between the two charges' lowest states, which needs a change of site, is at 2.27 eV from the valence band's edge.", "Mg_In–N_O(0) is never the lowest charge (a negative U), by at least 0.08 eV: +1 and -1 are equal at 2.35 eV from the valence band's edge, though their lowest states and its own aren't all on one kind of site.", "At the other charge's structure Mg_In–N_O(0) has a lower electronic state than the one whose values are given: by 0.80 eV in HSE06 (net spin 2 μB), 1.09 eV in DD-r²SCAN (net spin 2 μB), 1.06 eV in HISS (net spin 2 μB) and 0.62 eV in r²SCAN (net spin 2 μB).", "In the search for starts this pair at -1 lay above its separated parts at every Fermi level, so there it isn't bound, and would last only while they can't move.", "In HSE06, DD-r²SCAN, HISS and r²SCAN an atom moves by over 0.6 Å, so one straight vibration describes the change only roughly."]}, "run_times": ["HSE06 relaxation and search for lower electronic states in our DFT code, 4 runs (160 atoms): 23 to 39 s each on one H100.", "HSE06 in our DFT code: both charges' relaxations, the points of both curves, and the searches for lower electronic states (160 atoms): 440 s on one H100.", "HSE06 relaxation of the perfect supercell, and band edges in the primitive cell, in our DFT code (160 atoms): 18 s on one H200.", "DD-r²SCAN in our DFT code: both charges' relaxations, the points of both curves, and the searches for lower electronic states (160 atoms): 539 s on one H100.", "DD-r²SCAN relaxation of the perfect supercell, and band edges in the primitive cell, in our DFT code (160 atoms): 17 s on one H100.", "HISS in our DFT code: both charges' relaxations, the points of both curves, and the searches for lower electronic states (160 atoms): 588 s on one H100.", "HISS relaxation of the perfect supercell, and band edges in the primitive cell, in our DFT code (160 atoms): 38 s on one H200.", "r²SCAN in our DFT code: both charges' relaxations, the points of both curves, and the searches for lower electronic states (160 atoms): 1,548 s on 32 vCPUs (AMD EPYC 9755).", "r²SCAN relaxation of the perfect supercell, and band edges in the primitive cell, in our DFT code (160 atoms): 28 s on 32 vCPUs (AMD EPYC)."]}